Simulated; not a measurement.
{"formula": "Mn5Fe4O12", "space_group": "P-1", "property": "band gap", "method": {"name": "HSE06, without phonons or spin–orbit coupling", "program": "dft", "known_error": "In our tests on 44 magnetic insulators of 3d metals, HSE06 missed the measured gap, mostly an edge of absorption, by 0.7 eV on average, and was usually too wide."}, "notes": ["Whether the gap is direct is left open, since the calculated cell is nearly 3 copies of a smaller one, whose bands it folds together.", "The remaining notes are on the crystal's structure and ground state.", "r²SCAN+U can choose the wrong magnetic order, or give one to a crystal that really has none."], "values": {"band_gap_eV": 1.87, "gap_type": null, "least_direct_gap_eV": null, "sizes_of_the_largest_moments_within_atomic_spheres_μB": {"Fe": 4.02, "Mn": 4.01, "O": 0.25}}, "structure": {"cell": {"a": 5.953, "b": 6.068, "c": 14.787, "alpha": 91.75, "beta": 90.39, "gamma": 118.72}, "sites": [["Mn", "1a", 0, 0, 0], ["Mn", "1e", 0.5, 0.5, 0], ["Mn", "2i", 0.1622, 0.3368, 0.5415], ["Mn", "2i", 0.1677, 0.8356, 0.6668], ["Mn", "2i", 0.1728, 0.3344, 0.7907], ["Mn", "2i", 0.4957, 0.0054, 0.8754], ["Fe", "1c", 0, 0.5, 0], ["Fe", "1f", 0.5, 0, 0.5], ["Fe", "2i", 0.1664, 0.3303, 0.1665], ["Fe", "2i", 0.3319, 0.1641, 0.3334], ["Fe", "2i", 0.3323, 0.664, 0.3332], ["O", "2i", 0.0076, 0.0336, 0.2542], ["O", "2i", 0.0276, 0.4986, 0.2495], ["O", "2i", 0.1356, 0.8203, 0.9251], ["O", "2i", 0.1564, 0.332, 0.4034], ["O", "2i", 0.1857, 0.3574, 0.9277], ["O", "2i", 0.1944, 0.8549, 0.4108], ["O", "2i", 0.2966, 0.1562, 0.082], ["O", "2i", 0.3238, 0.6275, 0.0807], ["O", "2i", 0.3426, 0.7046, 0.5877], ["O", "2i", 0.3633, 0.1716, 0.5827], ["O", "2i", 0.4699, 0.4724, 0.2559], ["O", "2i", 0.4918, 0.0031, 0.7371]], "relaxed_in": "r²SCAN+U (U = 1.7 eV on Mn and 2.5 eV on Fe)", "starting_structure": "a calculated one from the Materials Project"}, "ground_state": {"method": "r²SCAN+U", "program": "dft", "energy_above_hull_meV_per_atom": 8, "band_gap_eV": 0.88, "magnetic_order": "ferrimagnetic"}, "run_times": {"this_property": ["HSE06 single point with band energies (42 atoms, 24 k-points, bands at 7 k-points, spin-polarised): 1.9 min on 32 vCPUs (AMD EPYC)."]}}